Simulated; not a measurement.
{"material": "amorphous La₅₅Al₄₅ oxynitride with 40% N", "family": "amorphous high-κ oxides", "design": {"base": "La", "second": "Al", "second_percent": 45, "third": null, "third_percent": 0, "fourth": null, "fourth_percent": 0, "nitrogen": 40}, "nominal_atomic_percent": {"Al": 20.0, "La": 24.44, "N": 22.22, "O": 33.33}, "method": "The learned potential PET-MAD-S 1.6 cooled 6 melts of about 99 atoms (starting temperature 3500 to 4100 K) at 78 to 90 K/ps, with its pressure corrected to DFT's, to 45% of their starting temperature, and then to 300 K in a few ps. r²SCAN+rVV10 then relaxed each glass's atoms and volume at 0 K. Springs kept the hot anions from pairing. So fast a quench leaves more disorder than a real glass has, and the composition may really crystallise or unmix. VASP then calculated the cells in r²SCAN+rVV10 at one k-point, without spin. A cell counts as relaxed if no force is over 0.15 eV/Å. A learned potential proposes how the ions follow a strain or a field, and directions in which it slides are pinned. That can leave one cell's modulus a fifth too high. The moduli are Voigt's averages, an upper bound. Neighbours are counted within 1.32 times the cation's usual distance to its three nearest anions, and their means are over the cations. The mean bond length averages each kind of bond's median. The formation energy is from the elements' crystals and molecules, whose runs had their own cutoff and k-meshes, with no correction. The electrons' responses are plain r²SCAN's. The spectrum is of independent electrons on a finer mesh, with the empty bands raised by HSE06's shift. Tauc's line is fitted where α is 30,000 to 200,000 per cm, and no gap is given where it ends well below the cells' lowest transitions. The index is at 633 nm, from ε∞ in a finite field, with that spectrum's dispersion.", "check_against_measurements": {"summary": "Against measurements on dense films and bulk glasses of oxides and oxynitrides, this method's mean error, and its root-mean-square error in a change, were: density 1% low and 5% (45 cases); Young's modulus 18% low and 21% (29 cases); index 1% high and 3% (34 cases); dielectric constant κ 3% low and 37% (76 cases); Tauc gap 13% low and 23% (31 cases, and 1 with no value). Over amorphous materials of all sorts, they were 1% high and 2% for 50 bond lengths, and 1% high and 13% for 53 coordination numbers. No formation energy or thermal conductivity was compared.", "properties": {"density": {"bar": "met", "least_change_taken_as_resolved": "12%"}, "Young's modulus": {"bar": "missed, with an error in a change of 21% (23% among films), against a bar of 11% and 64% for predicting no change", "least_change_taken_as_resolved": "26%"}, "refractive index": {"bar": "missed, with an error in a change of 4.1% among films, against a bar of 3.5% and 19% for predicting no change", "least_change_taken_as_resolved": "7%"}, "dielectric constant κ": {"bar": "missed, with an error in a change of 37% (45% among films), against a bar of 15% and 90% for predicting no change", "least_change_taken_as_resolved": "57%"}, "Tauc gap": {"bar": "missed, with an error in a change of 23%, against a bar of 9% and 39% for predicting no change", "least_change_taken_as_resolved": "26%"}, "mean bond length": {"bar": "missed, with an error in a change of 2.7% among films, against a bar of 2% and 22% for predicting no change", "least_change_taken_as_resolved": "4%"}, "mean coordination number": {"bar": "missed, with an error in a change of 13% (15% among films), against a bar of 10% and 69% for predicting no change", "least_change_taken_as_resolved": "17%"}}}, "known_limit": "In the comparison with measurements, five of nine films with much La or Zr had a calculated κ of 1.6 to 1.8 times the measured one, though two of LaLuO₃ had a third too little. So a rise in κ that comes from adding either may not be real.", "density_g_per_cm3": {"mean": 5.256, "standard_error": 0.045, "cells": 6}, "youngs_modulus_gpa": {"mean": 97.043, "standard_error": 3.288, "cells": 6}, "refractive_index": {"mean": 2.194, "standard_error": 0.014, "cells": 4}, "static_dielectric_constant": {"mean": 22.246, "standard_error": 1.491, "cells": 4}, "tauc_gap_ev": {"mean": 3.322, "standard_error": 0.06, "cells": 4}, "mean_coordination": {"mean": 5.307, "standard_error": 0.062, "cells": 6}, "mean_bond_length_angstrom": {"mean": 2.29, "standard_error": 0.007, "cells": 6}, "formation_energy_ev_per_atom": {"mean": -2.616, "standard_error": 0.006, "cells": 6}, "reuss_lower_bound_on_youngs_modulus_gpa": 90.749, "neighbours": {"Al": {"N": {"number": 1.983, "median_distance_angstrom": 1.859}, "O": {"number": 2.042, "median_distance_angstrom": 1.792}}, "La": {"N": {"number": 2.49, "median_distance_angstrom": 2.545}, "O": {"number": 3.869, "median_distance_angstrom": 2.523}}, "N": {"Al": {"number": 1.788, "median_distance_angstrom": 1.859}, "La": {"number": 2.735, "median_distance_angstrom": 2.545}}, "O": {"Al": {"number": 1.227, "median_distance_angstrom": 1.792}, "La": {"number": 2.833, "median_distance_angstrom": 2.523}}}, "spectrum": {"note": "Near and below the gap it includes the defect states that so fast a quench leaves.", "photon_energy_ev": [2.3, 2.8, 3.3, 3.8, 4.3, 4.8, 5.3, 5.8, 6.3], "epsilon_2": [0.0, 0.001, 0.066, 0.347, 1.199, 2.127, 3.191, 3.779, 4.063]}, "notes_on_the_results": {"remarks": ["HSE06's highest filled and lowest empty levels at Γ, which may be a defect's, lie 3.32, 3.02, 2.91, 2.83 eV apart in the cells. It puts the six levels on each side of the gap 0.83 eV further apart, on average, than r²SCAN does.", "Tauc's line is fitted to the cells' mean r²SCAN spectrum of independent electrons, raised by that much, where α is 30,000 to 200,000 cm⁻¹. α first reaches 10,000 cm⁻¹ at 3.50 eV and 100,000 cm⁻¹ at 4.30 eV.", "The cells' own indices are 2.160, 2.198, 2.188, 2.230, and those cells' mean density is 5.220 g/cm³."]}, "run_times": ["melt and quench on the learned potential PET-MAD-S 1.6 (with VASP's single points, to correct its pressure), 6 runs (99 atoms): 5,556 to 8,285 s each on 4 vCPUs (AMD EPYC).", "r²SCAN+rVV10 relaxation in VASP, 6 runs (99 atoms): 532 to 1,629 s each on 16 vCPUs (AMD EPYC).", "r²SCAN response to a field in VASP, 4 runs (99 atoms): 2,851 to 3,689 s each on 16 vCPUs (AMD EPYC).", "r²SCAN+rVV10 force constants in VASP, 4 runs (99 atoms): 810 to 1,545 s each on 16 vCPUs (AMD EPYC).", "r²SCAN+rVV10 elastic constants in VASP, 6 runs (99 atoms): 1,373 to 2,119 s each on 16 vCPUs (AMD EPYC, Intel Xeon).", "HSE06 levels in VASP, 4 runs (99 atoms): 320 to 475 s each on 16 vCPUs (AMD EPYC).", "r²SCAN optical spectrum in VASP, 4 runs (99 atoms): 683 to 1,779 s each on 16 vCPUs (AMD EPYC, Intel Xeon)."]}